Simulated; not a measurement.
{"property": "binding of a point defect to a dislocation", "host": "GaAs", "host_structure": "zinc-blende", "dislocation": "perfect 60° dislocation", "burgers_vector": "1/2⟨110⟩, 4.01 Å long", "line": "⟨110⟩", "glide_plane": "{111}", "core": "As core", "form": "glide set, with a 5/7 ring and a single period (rings as seen along the line)", "defect": "N in place of As", "series": ["Substitutes for As, and its vacancy, at the perfect 60° dislocation (As core) in GaAs, by defect", "N in place of As at the dislocations of GaAs, by dislocation"], "definition": "The defect's energy in the perfect crystal less that at its best place found at the core, each over the same cell without it, so that a positive value means attraction. The defect is defined by the atoms added and removed, and may take any shape. The main value has the Fermi level at the middle of each method's own gap, and on each side the charge that HSE06 makes stable there, among those found. The cores' own bands keep their filling.", "cell": "A periodic cell of 576 atoms, 16.0 Å long along the line, has two straight dislocations of opposite sign. Each lies 20 Å from the nearest other, and the cell was strained to cancel its mean stress, except along the line. They were begun undissociated, and the cell is too small for widely split partials. The two cores are chemically unlike, and can carry opposite charges, which shifts each one's electrostatic potential. One dislocation takes the defect.", "method": "Plane-wave PAW DFT in our DFT code, at 0 K, with no vibrations or spin–orbit coupling. Every run has a cutoff of 330 eV (the middle of its fade, and below the program's default for many elements), with our DFT code's larger frozen core for As, and Gaussian smearing of 0.01 eV. r²SCAN relaxed the structures, at its own lattice. The values in HSE06 and a dielectric-dependent r²SCAN hybrid (8.6% exact exchange, which is 1/ε∞ in r²SCAN) are single points on those. Each supercell's energy follows our DFT code's search for lower electronic states, magnetic ones included. The reference is a perfect supercell of 576 atoms with the same length along the line. Forces are under 0.02 eV/Å, at the k-point (¼, ¼, ¼). Charged cells have Kumagai and Oba's correction, with r²SCAN's static permittivity (a mean of 13.7), and the two cells are aligned by the potential at the atoms farthest from the cores. A charge counts only where our own test finds its carriers bound to the defect, and not spread through the cell or along a core. A carrier that only a hybrid's own relaxation would trap is missed.", "search": "At the core the learned potential PET-MAD made 57 relaxations, from unlike sites and from random leaps. At each charge of the main search another learned potential relaxed 37 starts. DFT relaxed 19 structures: the lowest of those and some sites picked for their strain or bonding, and at other charges its own lowest and some with a bond opened. The perfect crystal was searched likewise, with 4 in DFT.", "known_errors": "This kind of calculation missed its small check against measurements. In Si, r²SCAN binds neutral O 44% and neutral B 90% more strongly than measured, and neutral Au 53% more weakly, though measurements average over sites. A weaker check of sites, mostly against images of nitride alloys, passed with 9 of 10: in eight cases in GaN, AlN and diamond (four from one experiment) r²SCAN puts the solute on the observed side of the core, as its size alone would, and in GaN it picks the dislocation that gathers more Al, but not the one that gathers more Mg. Binding energies in other hosts, and the charge levels, are unchecked. In 15 repeats, a cell with 1.8 times the atoms changed r²SCAN's binding by 0.025 eV (3%) on average, and by up to 0.08 eV (20%) for a charged dopant in GaAs. In 5, a longer line changed it by 0.016 eV (1%) on average. In 29 random cases, two searches from different seeds, one twice as wide and neither with exchanges of atoms, gave main values within 0.05 eV in 25. For a vacancy and an interstitial in SiC they differed by 0.6 and 0.7 eV (19 and 66%). In 6 cases the energy at some charge differed by over 0.1 eV, so the other charges and the levels are less sure. On 67 bindings in 14 semiconductors, r²SCAN in VASP differed by 0.024 eV (2%) on average, and at most by 0.18 eV (43%), for Cu in InP. That leaves out five in which VASP ended in another spin state, and those in which it gave no value. In 58 tests of r²SCAN, PBEsol and RPBE on small cells, these settings gave forces within 0.5% of those at 600 eV with the default cores.", "charge": {"at_the_core": 0, "in_the_perfect_crystal": 0}, "binding_energy_eV": {"r²SCAN": 1.12, "HSE06": 1.14, "dielectric-dependent r²SCAN hybrid": 1.16}, "agreement": "All find attraction. They span 0.04 eV, or 4% of their mean size.", "by_charge": {"+2": {"r²SCAN at the core": "leaves holes in a band", "r²SCAN in the perfect crystal": "leaves holes in a band"}, "0": {"r²SCAN at the core": "4 Ga at 1.99–2.06 Å, 0.0 μB", "r²SCAN in the perfect crystal": "4 Ga at 2.07 Å, 0.0 μB", "binding_eV": {"r²SCAN": 1.12, "HSE06": 1.14}}, "−1": {"r²SCAN at the core": "3 Ga at 1.89–1.91 Å, 1.0 μB, but not stable while the clean core is neutral, so the core itself may hold these carriers", "r²SCAN in the perfect crystal": "4 Ga at 2.06 Å, 1.0 μB, and metastable, as freeing carriers to a band gains 0.38 eV"}, "−2": {"r²SCAN at the core": "3 Ga at 1.88–1.89 Å, 0.0 μB, but not stable while the clean core is neutral, so the core itself may hold these carriers", "r²SCAN in the perfect crystal": "4 Ga at 2.05 Å, 0.0 μB, and metastable, as freeing carriers to a band gains 0.89 eV"}}, "charge_levels": {"about": "Transitions between the charges that count, in eV above the perfect crystal's valence edge, so with no shallow, hydrogen-like ones. HSE06 has only the charges that r²SCAN makes stable in or near its gap, at the core or in the crystal. The core's are given only within the window in which the clean core stays neutral, as judged by the clean array's bands and by opening or forming a bond to trap two carriers, with like trials of one. Here it's narrowed by a deeper trap, which separate runs found by relaxing a guest's charged form without the guest.", "r²SCAN": {"crystal's_gap": 0.96, "in_the_perfect_crystal": "none found", "window": [0.16, 0.72], "at_the_core": "none found", "binding_eV_with_the_Fermi_level_at_the_window's_ends": [1.12, 1.12]}, "HSE06": {"crystal's_gap": 1.36, "in_the_perfect_crystal": "none found", "window": [0.39, 1.08], "at_the_core": "none found", "binding_eV_with_the_Fermi_level_at_the_window's_ends": [1.14, 1.14]}}, "by_place": {"about": "r²SCAN's binding at each unlike place that it relaxed, with the charge 0 there and in the perfect crystal. It leaves out 2 where the defect didn't hold that charge or the other dislocation changed, which may be lower.", "columns": ["x from the core's middle (Å)", "y", "the clean site's volume (% over the crystal's)", "nearest atoms", "binding (eV)"], "rows": [[-1.1, -3.6, -7.4, "4 Ga at 1.99–2.06 Å", 1.12], [2.2, -3.6, -5.5, "4 Ga at 2.00–2.05 Å", 0.8], [-4.4, -3.5, -5.2, "4 Ga at 2.01–2.05 Å", 0.73], [0.6, -0.7, 8.7, "1 As + 2 Ga at 1.89–1.94 Å", 0.42], [-1.6, -0.5, -3.2, "3 Ga + 1 As at 2.03–2.10 Å", 0.09], [10.1, 9.8, 0.2, "4 Ga at 2.06–2.07 Å", -0.01, "between the dislocations"], [-2.5, 2.9, 9.4, "3 Ga at 1.91–1.92 Å", -0.34]]}, "structures_in_r²SCAN": {"about": "Of the main states. Atoms are given in Å from the guest, with z along the line, and at the core y normal to {111}. The crystal's nearest neighbours are 2.45 Å apart. A Löwdin charge depends on its basis, and suits only a comparison of the two places.", "clean_core": {"period_ang": 4.01, "in_8.02_ang_of_line": {"rings_of_3_4_5_or_7_atoms": {"5": 2, "7": 6}, "atoms_without_their_four_usual_neighbours": {"As bonded to 1 As and 2 Ga": 2, "As bonded to 1 As and 3 Ga": 2}}, "shortest_and_longest_bonds_ang": {"Ga–As": [2.38, 2.63], "As–As": [2.46, 2.46]}, "least_and_greatest_bond_angle_deg": [83, 137]}, "at_the_core": {"ang_from_the_core's_middle": 3.8, "side": "the extra half-plane's (compressed)", "clean_site's_Voronoi_volume_percent_over_the_crystal's": -7.4, "clean_site's_neighbours": {"Ga": 4}, "electron's_potential_energy_at_the_clean_site_over_the_far_atoms'_eV": 0.36, "nearest_atoms": "4 Ga at 1.99–2.06 Å", "ang_off_its_site": 0.06, "host_atoms_that_moved_over_0.3_bonds": 0, "Lowdin_charge_e": -0.74, "moment_added_to_the_cell_muB": 0.0, "atoms": ["N 0.00 0.00 0.00", "Ga 0.00 -1.99 -0.05", "Ga -0.91 0.73 -1.62", "Ga 1.85 0.79 -0.20", "Ga -0.83 0.70 1.74", "As -0.47 3.15 -1.55", "As 3.18 0.08 1.70", "As 1.61 3.23 -0.28", "As -3.26 0.16 -1.79", "As -2.24 -2.99 0.03", "As 1.09 -3.06 1.86", "As -3.20 0.18 2.09", "As 1.10 -3.06 -2.03", "As -0.04 -0.01 -3.86", "As 3.18 0.11 -2.22", "As -0.40 3.13 2.32", "As -0.04 -0.03 3.94"]}, "in_the_perfect_crystal": {"nearest_atoms": "4 Ga at 2.07 Å", "ang_off_its_site": 0.0, "host_atoms_that_moved_over_0.3_bonds": 0, "Lowdin_charge_e": -0.71, "moment_added_to_the_cell_muB": 0.0, "relaxation_volume_from_the_cell's_pressure_ang3": -29.3, "atoms": ["N 0.00 0.00 0.00", "Ga 0.00 -2.07 0.00", "Ga 1.95 0.69 0.00", "Ga -0.97 0.69 1.69", "Ga -0.97 0.69 -1.69", "As 3.37 0.00 -1.95", "As 3.37 0.00 1.95", "As 1.12 -3.17 -1.95", "As 1.12 -3.17 1.95", "As -1.12 3.18 -1.95", "As -1.12 3.18 1.95", "As 2.24 3.18 0.00", "As -3.37 0.00 1.95", "As -3.37 0.00 -1.95", "As -2.25 -3.18 0.00", "As 0.00 0.00 3.91", "As 0.00 0.00 -3.91"]}}, "run_times": ["r²SCAN relaxation of the host alone in the dipole's cell, with a search for lower electronic states, in our DFT code (576 atoms): 45 s on one H200.", "a search of a defect's sites and shapes, with the learned potential PET-MAD, 2 runs (576 atoms): 268 to 304 s each on 16 vCPUs (AMD EPYC).", "r²SCAN relaxation of the defect in the dipole's cell, with a search for lower electronic states, in our DFT code, 19 runs (576 atoms): 51 to 108 s each on one H100.", "relaxations with a learned potential, and not DFT, 8 runs (576 atoms): 4 to 7 s each on one shared H100.", "r²SCAN relaxation of the host after the guest has left, in the dipole's cell, with a search for lower electronic states, in our DFT code, 2 runs (576 atoms): 59 to 65 s each on one H100.", "HSE06 single point of the defect in the dipole's cell, with a search for lower electronic states, in our DFT code, 2 runs (576 atoms): 105 to 111 s each on one H100.", "HSE06 single point of the host alone in the dipole's cell, with a search for lower electronic states, in our DFT code (576 atoms): 92 s on one H200.", "r²SCAN relaxation of carriers that the clean core traps, in the dipole's cell, with a search for lower electronic states, in our DFT code (576 atoms): 54 s on one H200.", "r²SCAN relaxation of carriers that the clean core traps, in the dipole's cell, with a search for lower electronic states, in our DFT code, 7 runs (576 atoms): 51 to 119 s each on one H100.", "dielectric-dependent r²SCAN hybrid single point of the defect in the dipole's cell, with a search for lower electronic states, in our DFT code (576 atoms): 133 s on one H100.", "dielectric-dependent r²SCAN hybrid single point of the host alone in the dipole's cell, with a search for lower electronic states, in our DFT code (576 atoms): 111 s on one H200.", "r²SCAN relaxation of the host alone in the perfect supercell, with a search for lower electronic states, in our DFT code (576 atoms): 41 s on one H100.", "r²SCAN relaxation of the defect in the perfect supercell, with a search for lower electronic states, in our DFT code, 4 runs (576 atoms): 47 to 74 s each on one H100.", "HSE06 single point of the defect in the perfect supercell, with a search for lower electronic states, in our DFT code, 2 runs (576 atoms): 106 to 119 s each on one H100.", "HSE06 single point of the host alone in the perfect supercell, with a search for lower electronic states, in our DFT code (576 atoms): 87 s on one H200.", "dielectric-dependent r²SCAN hybrid single point of the defect in the perfect supercell, with a search for lower electronic states, in our DFT code (576 atoms): 128 s on one H100.", "dielectric-dependent r²SCAN hybrid single point of the host alone in the perfect supercell, with a search for lower electronic states, in our DFT code (576 atoms): 114 s on one H200."]}